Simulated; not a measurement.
{"formula": "SiC", "space_group": "F-43m", "property": "a dopant's or impurity's charge states, levels and formation energy", "of": {"defect": "interstitial Li"}, "series": ["Guests between the atoms in SiC (F-43m)", "Li between the atoms in different crystals"], "results": {"r²SCAN": {"method": {"name": "r²SCAN supercell at one k-point, searched from several starting structures in PBEsol, corrected for its size, and set against HSE06's band edges, with the energies of the states that are stable or nearly so from a larger supercell of 144 atoms", "program": "VASP 6.6.1 for the supercells and the alignment of the band edges, and our DFT code for the host's permittivities, gap in HSE06 and competing phases, with our own scripts for the search, the relaxations and the size correction", "known_error": "As it's run here, against 10 measured levels of interstitials (all in Si or Ge), this method was 0.08 eV off on average, or 7% of the gap (18% at worst), where guessing mid-gap is 27% off. Any that it didn't find in the gap (2) count as at its edge. That passed our mark. The tests of the method as it's run here weren't blind: the calculation, and our rules for which values count, were refined after results on those cases had been seen, though nothing was fitted to them. Formation energies were checked only for 8 interstitial 3d metals in Si, and were 0.43 eV (16%) from measured ones on average, and mostly too low.", "formation_energies": "They are VASP's, all lowered by 0.06 eV, which is our DFT code's difference from it on single points at a charge of +1, each with its own elements. That is because VASP's PAW files here are lighter."}, "values": {"host_band_gap_in_HSE06_eV": 2.23, "stable_charges": [1, 0], "transition_levels": [{"charges": "+1/0", "rests_on": "a hydrogen-like model with r²SCAN's band mass", "above_valence_band_eV": 2.19, "below_conduction_band_eV": 0.04, "kind": "shallow donor"}], "formation_energy_with_fermi_level_at_valence_band_top_eV": {"+1": -0.25, "0": 1.94}, "formation_energy_with_fermi_level_in_mid_gap_eV": 0.87, "growth_for_these_energies": {"favours_the_defect": "most", "chemical_potentials_from_elements_at_0_K_eV": {"Li": -0.17}, "in_equilibrium_with": ["solid Li₄C₃ from OQMD", "solid Li₁₃Si₄ from the Materials Project"]}}, "bader_charges": {"method": "Bader's partition of r²SCAN's density in our DFT code, on VASP's structures and spins, in units of e. They are usually much smaller than formal charges.", "by_the_cell's_charge": {"+1": {"guest": 0.81, "nearest_neighbours": [{"element": "Si", "count": 6, "mean_charge": 2.86, "in_the_perfect_crystal": 2.89}, {"element": "C", "count": 4, "mean_charge": -2.88, "in_the_perfect_crystal": -2.89}]}}}, "second_code": {"method": "Our DFT code repeated the stable states in r²SCAN as single points on VASP's structures and spins, with its own PAW files and its own energies of the elements. It then searched each for a lower electronic state, with the spin free and the atoms held. The structures, the band edges, any change in a larger supercell and any hydrogen-like estimate are taken from the first calculation, so those aren't checked.", "formation_energy_from_the_elements_in_mid_gap": {"VASP_eV": 0.75, "dft_eV": 0.69, "difference_as_percent": -7.8}, "search_by_charge": {"+1": "It found no state more than 0.05 eV lower."}}}, "HSE06": {"method": {"name": "HSE06 supercell at one k-point, with the atoms relaxed from where r²SCAN left them after a search in PBEsol, and corrected for its size, with r²SCAN's changes of energy in a larger supercell of 144 atoms", "program": "Our DFT code, after the semilocal runs in VASP 6.6.1, with our own scripts for the search, the relaxations and the size correction", "known_error": "As it's run here, against 9 measured levels of interstitials (all in Si or Ge), this method was 0.13 eV off on average, or 12% of the gap (28% at worst), where guessing mid-gap is 26% off. Any that it didn't find in the gap (2) count as at its edge. That missed our pass mark, since it lacked over a fifth of the levels. It gave no value for 1 more. The tests of the method as it's run here weren't blind: the calculation, and our rules for which values count, were refined after results on those cases had been seen, though nothing was fitted to them."}, "values": {"host_band_gap_eV": 2.23, "stable_charges": [1, 0], "transition_levels": [{"charges": "+1/0", "rests_on": "a hydrogen-like model with r²SCAN's band mass", "above_valence_band_eV": 2.19, "below_conduction_band_eV": 0.04, "kind": "shallow donor"}]}}, "DD-RSH-CAM": {"method": {"name": "DD-RSH-CAM supercell at one k-point, with the atoms relaxed from where r²SCAN left them after a search in PBEsol, and corrected for its size, with r²SCAN's changes of energy in a larger supercell of 144 atoms", "program": "Our DFT code, after the semilocal runs in VASP 6.6.1, with our own scripts for the search, the relaxations and the size correction", "known_error": "As it's run here, against 9 measured levels of interstitials (all in Si or Ge), this method was 0.23 eV off on average, or 20% of the gap (54% at worst), and mostly too high, where guessing mid-gap is 26% off. Any that it didn't find in the gap (2) count as at its edge. That missed our pass mark, since it lacked over a fifth of the levels. It gave no value for 1 more. The tests of the method as it's run here weren't blind: the calculation, and our rules for which values count, were refined after results on those cases had been seen, though nothing was fitted to them."}, "values": {"host_band_gap_eV": 2.44, "stable_charges": [1, 0], "transition_levels": [{"charges": "+1/0", "rests_on": "a hydrogen-like model with r²SCAN's band mass", "above_valence_band_eV": 2.4, "below_conduction_band_eV": 0.04, "kind": "shallow donor"}]}}}, "agreement": "The functionals r²SCAN, HSE06 and DD-RSH-CAM agree that this defect can turn positive (a donor level), and that it is stable at a charge of +1 and 0. A level counts here however deep it is, and needn't dope the crystal. The one level that can be compared is (+1/0): r²SCAN, HSE06 and DD-RSH-CAM make it shallow by the same hydrogen-like model, and differ by under 1% of the gap. These results aren't independent: the hybrids start from r²SCAN's structures and spins, or from each other's, and try no other charge, and r²SCAN takes HSE06's band edges.", "formation_energy_from_the_elements_in_mid_gap": {"about": "The guest comes from its element at 0 K, and any atom that it replaces returns to its own, so no compound limits their chemical potentials. The Fermi level is in the middle of HSE06's gap, and each method has its own lowest charge there. The elements have r²SCAN's structures and magnetic orders in each method, but for weak moments and moves worth under 0.05 eV, and any change that r²SCAN found in a larger supercell is added in each. Unless it's noted otherwise, the r²SCAN and rev-vdW-DF2 values are VASP's, shifted by our DFT code's difference from it on single points in r²SCAN. The HSE06 value comes from the same code and supercells as its levels, with no dispersion forces. The rev-vdW-DF2 value comes from single points in VASP on r²SCAN's structures and spins, at each charge within 0.5 eV of the lowest in r²SCAN. HSE06's and rev-vdW-DF2's formation energies haven't been checked against measurements.", "r²SCAN": {"program": "VASP, shifted towards our DFT code", "charge": 1, "energy_eV": 0.69}, "HSE06": {"program": "our DFT code", "charge": 1, "energy_eV": 0.72, "by_charge_with_fermi_level_at_valence_band_top_eV": {"+1": -0.4}}, "rev-vdW-DF2": {"program": "VASP, shifted towards our DFT code", "charge": 1, "energy_eV": 0.79}, "agreement": {"on_the_sign": "they agree", "spread_eV": 0.1, "spread_as_percent_of_the_mean_size": 14}}, "explaining_quantities": {"about": "These are for the first supercell, and the charges that came out stable, except those whose energy is only an estimate. Each functional relaxes from the last one's structure, and stops once it's predicted to gain under 8 meV more (16 in r²SCAN, after its first step), so distances may be a few hundredths of an Å off its own minimum, or still the last one's. One k-point can split bonds that should be equal, by as much as 6% for a soft centre in a narrow gap, and so a splitting of that size doesn't show a real distortion. A guest's move off its site may be false too. Orbitals are Kohn–Sham ones at the supercell's one k-point, which misses the band edges, and count from that functional's own valence-band top with no correction for the cell's charge, so they aren't transition levels. The nearest atoms needn't all be bonded.", "host_band_edges_on_r²SCAN's_structure_with_the_mean_potentials_aligned": {"r²SCAN": {"valence_band_top_eV": 0.0, "conduction_band_bottom_eV": 1.72}, "HSE06": {"valence_band_top_eV": -0.49, "conduction_band_bottom_eV": 1.74}}, "host_static_permittivity_in_r²SCAN_principal_values": [9.9, 9.9, 9.9], "r²SCAN": {"moments_and_shares": "within VASP's atomic spheres", "by_charge": {"+1": {"no_atom_moved_in_this_functional": true, "nearest_atoms_Å": {"C": [1.89, 1.89, 1.89, 1.89], "Si": [2.26, 2.26, 2.26, 2.26, 2.26, 2.26]}, "largest_move_of_a_host_atom_Å": 0.08, "the_cell's_moment_μB": 0, "highest_filled_orbital": {"eV": -0.19, "percent_on_the_guest": 0}, "lowest_empty_orbital": {"eV": 2.31, "percent_on_the_guest": 1}}}}, "HSE06": {"moments_and_shares": "Hirshfeld's and Voronoi's, in our DFT code", "by_charge": {"+1": {"no_atom_moved_in_this_functional": true, "nearest_atoms_Å": {"C": [1.89, 1.89, 1.89, 1.89], "Si": [2.26, 2.26, 2.26, 2.26, 2.26, 2.26]}, "largest_move_of_a_host_atom_Å": 0.08, "the_cell's_moment_μB": 0, "highest_filled_orbital": {"eV": -0.21, "percent_on_the_guest": 0}, "lowest_empty_orbital": {"eV": 2.85, "percent_on_the_guest": 1}}}}, "DD-RSH-CAM": {"moments_and_shares": "Hirshfeld's and Voronoi's, in our DFT code", "by_charge": {"+1": {"no_atom_moved_in_this_functional": true, "nearest_atoms_Å": {"C": [1.89, 1.89, 1.89, 1.89], "Si": [2.26, 2.26, 2.26, 2.26, 2.26, 2.26]}, "largest_move_of_a_host_atom_Å": 0.08, "the_cell's_moment_μB": 0, "highest_filled_orbital": {"eV": -0.21, "percent_on_the_guest": 0}, "lowest_empty_orbital": {"eV": 3.08, "percent_on_the_guest": 1}}}}}, "structure": {"host": {"relaxed_in": "r²SCAN", "relaxed_by": "our DFT code", "cell": {"a": 4.357}, "sites": [["Si", "4a", 0, 0, 0], ["C", "4c", 0.25, 0.25, 0.25]], "starting_structure": "a measured one from the Crystallography Open Database"}, "defect_in_r²SCAN": {"supercell_vectors_Å": [[0.0, -4.357, 8.713], [8.713, 0.0, 4.357], [-4.357, 8.713, 0.0]], "the_16_nearest_atoms_from_the_guest_by_charge_Å": {"+1": [["C", 1.09, 1.09, -1.09], ["C", 1.09, -1.09, 1.09], ["C", -1.09, -1.09, -1.09], ["C", -1.09, 1.09, 1.09], ["Si", 0.0, -2.26, 0.0], ["Si", 0.0, 0.0, -2.26], ["Si", 2.26, 0.0, 0.0], ["Si", 0.0, 0.0, 2.26], ["Si", 0.0, 2.26, 0.0], ["Si", -2.26, 0.0, 0.0], ["C", 1.09, -3.28, -1.1], ["C", 3.28, 1.1, 1.1], ["C", -1.1, -1.09, 3.28], ["C", -1.1, 1.1, -3.28], ["C", -1.1, 3.28, -1.1], ["C", 3.28, -1.1, -1.1]]}}}, "notes": {"on all the methods": ["Charges from +1 to −1 were calculated, in a supercell of 72 atoms whose images lie 9.7 Å apart. There, at one mean-value k-point, away from Γ, VASP relaxed 20 defect structures with PBEsol, and then, with r²SCAN, the best at each charge that the defect held. A relaxation stops, often at its first step in the second functional, once it is predicted to gain under 4 meV more in the first or 8 meV in the second (16 after its first step), and that gain is counted. One that runs out of steps may have up to 50 meV left. The size correction (after Kumagai and Oba) uses a static permittivity of 9.9. Of the structures in PBEsol, 12 began from random places, at a charge of +1. Where PBEsol left other forms near the best there, the lowest few were relaxed in r²SCAN too. That stage found no clearly lower state that is counted.", "At a charge of +1, it has 4 C at 1.89 Å and 6 Si at 2.26 Å.", "Only its likeliest places and some random ones were calculated, so a lower one may have been missed.", "A guest that takes a host atom's site, and leaves that atom between the others, can count as this defect too, but the search often misses such forms. The values aren't compared with those of the two as separate defects, which may cost less.", "Only the nearest neighbours are listed, so longer bonds may be left out.", "Every value leaves out spin–orbit coupling, which in r²SCAN hardly changes the host's gap.", "The host was relaxed with its symmetry kept. On a coarser k-mesh that both codes took, VASP's gap with the supercell's PAW files differs from our DFT code's in HSE06 by +0.004 eV (+0.2%), and in DD-RSH-CAM by +0.025 eV (+1.0%).", "DD-RSH-CAM's share of exact exchange comes from the electronic permittivity in r²SCAN, and wasn't made self-consistent. Fitted to the screening in the random-phase approximation on r²SCAN's bands, its inverse range is 1.45 Å⁻¹.", "The search can still miss a lower structure. In 91 settled defects of a random sample, twelve further random starting structures at each charge that they held lowered the least energy at some Fermi level by over 0.1 eV in 11, in r²SCAN's first supercell. The median of those falls was 0.4 eV (17% of the gap), and the largest 1.9 eV. Counting unstable charges too, 27 of 424 states fell by over 0.1 eV. This record's values include no such further random structures.", "To scale any error here, 0.1 eV is 4.5% of this crystal's gap in HSE06. The tests and other runs of ours that the methods' notes cite mostly used earlier builds of the programs."], "on r²SCAN": ["Aligned by the mean electrostatic potential, HSE06's valence-band top lies 0.49 eV below r²SCAN's, and its conduction-band bottom 0.01 eV above r²SCAN's, whose gap is 1.72 eV with the supercell's settings. Unless it is said below, a deep level stays put while those edges move, so its depth changes by that edge's shift.", "With r²SCAN, VASP also relaxed the states that are stable or nearly so in a larger supercell, of 144 atoms whose images lie 12.7 Å apart, and corrected them likewise. That changed their energies by −0.02 eV at +1. The results include those changes, while the structures are the first cell's. Any other charge takes the change of the nearest one that was repeated. Counting from the valence-band top, the first cell alone gave (+1/0) shallow, about 0.041 eV from the conduction-band bottom by a hydrogen-like model.", "The level (+1/0) is shallow: no deeper state of its electron was found by a search that began in PBEsol, and a hydrogen-like model with a calculated band mass of 0.29 free-electron masses binds it by roughly 0.041 eV.", "From its element at 0 K, whatever else that would form, it costs 0.17 eV less.", "With the Fermi level less than 0.25 eV above the valence-band top its energy is below zero, so it would form until it had pushed the Fermi level back.", "The chemical potentials rest on energies at 0 K in r²SCAN, by our DFT code, of the elements, the host and any competing phases, each relaxed within its symmetry and searched for lower magnetic states in small cells. Those phases were picked from lists of known and predicted crystals by earlier calculations and learned potentials' estimates, so one may have been missed. Unmeasured cells that seem to be only the host with a little of the guest weren't counted.", "The potentials depend on a compound of which our lists have no measured structure. If it isn't really so stable, the defect would usually cost less."], "on HSE06": ["Our DFT code then relaxed the perfect cell and two of the defect's structures in HSE06, on the same lattice. The perfect cell's atoms hardly moved. The valence-band top is the perfect cell's highest level, moved by HSE06's step from its k-point to the true top, and the gap of 2.2 eV is HSE06's by our DFT code.", "At each structure's end our DFT code searched for a lower electronic state, with the net spin free. The atoms were held in that search, so it can miss a state that is lower only once they have moved. For the states that count it found none more than 0.03 eV lower.", "With r²SCAN, VASP also relaxed the states that are stable or nearly so in a larger supercell, of 144 atoms whose images lie 12.7 Å apart, and corrected them likewise. That changed their energies by −0.02 eV at +1. HSE06 wasn't run in that cell, and its energies at those charges are given the same changes. Any other charge takes the change of the nearest one that was repeated.", "As the Fermi level rises through the gap, the defect's charge goes from +1 to 0. (+1/0) is shallow: no deeper state of its electron was found, and a hydrogen-like model with a calculated band mass of 0.29 free-electron masses binds it by roughly 0.041 eV. No negative state was found to be stable in the gap.", "Counting from the valence-band top, the study from r²SCAN's energies, in the same gap, has (+1/0) shallow, about 0.041 eV from the conduction-band bottom by a hydrogen-like model.", "In HSE06 some of the charge is in a band at a charge of 0, so that state is left out.", "The defect's own relaxation in HSE06 gained 0.00 eV at +1.", "These further numbers aren't settled. A state at a charge of 0 isn't counted, since some of the charge is in a band. If it is counted, then by HSE06's own states, at +1 and 0, (+1/0) lies 0.29 eV inside the conduction band. The energy of so spread an electron depends on the cell. At its one k-point, the perfect crystal's lowest empty level lies 0.73 eV above the conduction-band bottom, and the electron gains up to 0.18 eV by exchange with itself.", "A shallow level's depth isn't the hybrid's own, since the model takes the mass and permittivity that the study in r²SCAN used."], "on DD-RSH-CAM": ["Our DFT code then relaxed the perfect cell and two of the defect's structures in DD-RSH-CAM, on the same lattice. The perfect cell's atoms hardly moved. The valence-band top is the perfect cell's highest level, moved by DD-RSH-CAM's step from its k-point to the true top, and the gap of 2.4 eV is DD-RSH-CAM's by our DFT code. DD-RSH-CAM's share of exact exchange falls from 100% at short range to 15% at long range, which is the inverse of the crystal's electronic permittivity, and is half way between at 0.3 Å.", "At each structure's end our DFT code searched for a lower electronic state, with the net spin free. The atoms were held in that search, so it can miss a state that is lower only once they have moved. For the states that count it found none more than 0.03 eV lower.", "With r²SCAN, VASP also relaxed the states that are stable or nearly so in a larger supercell, of 144 atoms whose images lie 12.7 Å apart, and corrected them likewise. That changed their energies by −0.02 eV at +1. DD-RSH-CAM wasn't run in that cell, and its energies at those charges are given the same changes. Any other charge takes the change of the nearest one that was repeated.", "As the Fermi level rises through the gap, the defect's charge goes from +1 to 0. (+1/0) is shallow: no deeper state of its electron was found, and a hydrogen-like model with a calculated band mass of 0.29 free-electron masses binds it by roughly 0.041 eV. No negative state was found to be stable in the gap.", "Counting from the valence-band top, the study from r²SCAN's energies, in HSE06's gap of 2.2 eV, has (+1/0) shallow, about 0.041 eV from the conduction-band bottom by a hydrogen-like model.", "In DD-RSH-CAM some of the charge is in a band at a charge of 0, so that state is left out.", "The defect's own relaxation in DD-RSH-CAM gained 0.00 eV at +1.", "These further numbers aren't settled. A state at a charge of 0 isn't counted, since some of the charge is in a band. If it is counted, then by DD-RSH-CAM's own states, at +1 and 0, (+1/0) lies 0.15 eV inside the conduction band. The energy of so spread an electron depends on the cell. At its one k-point, the perfect crystal's lowest empty level lies 0.74 eV above the conduction-band bottom, and the electron gains up to 0.31 eV by exchange with itself.", "A shallow level's depth isn't the hybrid's own, since the model takes the mass and permittivity that the study in r²SCAN used."]}, "run_times": ["HSE06 single point, with a search for lower states, in our DFT code (72 atoms): 85 s on 8 vCPUs (AMD EPYC).", "HSE06 relaxation, with a search for lower states, in our DFT code (72 atoms): 34 s on 8 vCPUs (AMD EPYC).", "HSE06 band edges of the host in our DFT code (2 atoms): 5 s on 16 vCPUs (AMD EPYC).", "HSE06 relaxation, with a search for lower states, in our DFT code, 2 runs (73 atoms): 12 to 15 s each on one H200.", "DD-RSH-CAM single point, with a search for lower states, in our DFT code (72 atoms): 107 s on 8 vCPUs (AMD EPYC).", "DD-RSH-CAM relaxation, with a search for lower states, in our DFT code (72 atoms): 48 s on 8 vCPUs (AMD EPYC).", "DD-RSH-CAM band edges of the host in our DFT code (2 atoms): 7 s on 16 vCPUs (AMD EPYC).", "DD-RSH-CAM relaxation, with a search for lower states, in our DFT code, 2 runs (73 atoms): 15 to 21 s each on one H200.", "HSE06 single point of a reference in our DFT code (1 atoms): 16 s on 8 vCPUs (Intel Xeon).", "r²SCAN single point, with a search for lower states, in our DFT code, 2 runs (72 to 73 atoms): 21 to 36 s each on 8 vCPUs (AMD EPYC).", "r²SCAN single point of a reference in our DFT code (1 atoms): 3 s on 8 vCPUs (AMD EPYC)."]}